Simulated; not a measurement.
{"series": "recombinative desorption, as the site's atoms change (reaction: CH₃* + H* → CH₄(g); crystal: Ge; face: (001)-2×1; cover of the other sites: H; site: neighbouring atoms of two dimers in one row)", "what_changes": "the site's atoms", "about": "These values are gathered from the members' own records, and the series may have further members that aren't given here. A pair of members is compared in the methods that have both. The methods disagree on it if two put it in opposite orders, each by more than any stated margin, and it's otherwise too close to tell if one is within that margin. Signs are counted likewise. A percentage is null where the mean size is within the margin. Agreement between methods doesn't show that they're right.", "quantities": [{"quantity": "the barrier from the lowest earlier minimum on the surface to the saddle, in eV", "methods_and_checks": ["Plane-wave PAW DFT on slabs in the DFT code, with no zero-point terms. A learned potential proposed the structures, r²SCAN+rVV10 converged them, and any other method is a single point on those. This sort of step missed our check against measurements. Against 6 measured barriers to the desorption of H₂ from Si, Ge and diamond, and of HCl and HBr from Ge, with zero-point terms added and the lowest of our mechanisms for each, r²SCAN+rVV10 was off by 0.33 eV on average (15% of their mean size), and too high in 4. On the same structures the error was 0.34 eV (15%) in HSE06-D3(BJ), 0.43 eV (19%) in rev-vdW-DF2, 0.49 eV (21%) in RPBE. Of 8 differences over 0.3 eV between those cases, r²SCAN+rVV10 had the right sign in 8, and was off by 0.63 eV (39%) on average. Most of the references rest on desorption peaks with an assumed prefactor, and are uncertain by about 15%. The largest misses, on diamond, are each for one mechanism. RPBE has no dispersion term, so can put a state that dispersion binds, as it does a large adsorbed molecule, far too high. The methods' agreement is therefore also counted without it. A value “on a cluster” is a hybrid's on the slab, corrected to the named method on a cluster that is cut from it, and so isn't independent of that hybrid's."], "members": [{"member": "at neighbouring atoms of two dimers in one row (Ge–CH₃ and Ge–H)", "r²SCAN+rVV10": 2.55, "HSE06-D3(BJ)": 2.64, "rev-vdW-DF2": 2.22, "RPBE": 2.29, "ωB97M-V on a cluster": 2.94}, {"member": "at neighbouring atoms of two dimers in one row (Ge–CH₃ and Sn–H)", "r²SCAN+rVV10": 2.23, "HSE06-D3(BJ)": 2.36, "rev-vdW-DF2": 1.94, "RPBE": 2.01, "ωB97M-V on a cluster": 2.68}], "agreement": {"margin": 0.03, "all methods but RPBE and ωB97M-V on a cluster": {"on_each_member's_sign": {"agree": 2, "disagree": 0}, "on_each_pair's_order": {"agree": 1, "disagree": 0}}, "all methods": {"on_each_member's_sign": {"agree": 2, "disagree": 0}, "on_each_pair's_order": {"agree": 1, "disagree": 0}}, "HSE06-D3(BJ) against r²SCAN+rVV10": {"on_each_member's_sign": {"agree": 2, "disagree": 0}, "on_each_pair's_order": {"agree": 1, "disagree": 0}, "mean_difference": 0.11, "mean_absolute_difference_as_percent_of_the_mean_size": 4.6, "mean_absolute_difference_in_changes_between_members_as_percent_of_their_mean_size": 12.5}, "rev-vdW-DF2 against r²SCAN+rVV10": {"on_each_member's_sign": {"agree": 2, "disagree": 0}, "on_each_pair's_order": {"agree": 1, "disagree": 0}, "mean_difference": -0.31, "mean_absolute_difference_as_percent_of_the_mean_size": 13.0, "mean_absolute_difference_in_changes_between_members_as_percent_of_their_mean_size": 12.5}, "RPBE against r²SCAN+rVV10": {"on_each_member's_sign": {"agree": 2, "disagree": 0}, "on_each_pair's_order": {"agree": 1, "disagree": 0}, "mean_difference": -0.24, "mean_absolute_difference_as_percent_of_the_mean_size": 10.0, "mean_absolute_difference_in_changes_between_members_as_percent_of_their_mean_size": 12.5}, "ωB97M-V on a cluster against r²SCAN+rVV10": {"on_each_member's_sign": {"agree": 2, "disagree": 0}, "on_each_pair's_order": {"agree": 1, "disagree": 0}, "mean_difference": 0.42, "mean_absolute_difference_as_percent_of_the_mean_size": 17.6, "mean_absolute_difference_in_changes_between_members_as_percent_of_their_mean_size": 18.8}}}, {"quantity": "the largest rise on the whole way from the reactants to the products, any desorption included, in eV", "methods_and_checks": ["Plane-wave PAW DFT on slabs in the DFT code, with no zero-point terms. A learned potential proposed the structures, r²SCAN+rVV10 converged them, and any other method is a single point on those. This sort of step missed our check against measurements. Against 6 measured barriers to the desorption of H₂ from Si, Ge and diamond, and of HCl and HBr from Ge, with zero-point terms added and the lowest of our mechanisms for each, r²SCAN+rVV10 was off by 0.33 eV on average (15% of their mean size), and too high in 4. On the same structures the error was 0.34 eV (15%) in HSE06-D3(BJ), 0.43 eV (19%) in rev-vdW-DF2, 0.49 eV (21%) in RPBE. Of 8 differences over 0.3 eV between those cases, r²SCAN+rVV10 had the right sign in 8, and was off by 0.63 eV (39%) on average. Most of the references rest on desorption peaks with an assumed prefactor, and are uncertain by about 15%. The largest misses, on diamond, are each for one mechanism. RPBE has no dispersion term, so can put a state that dispersion binds, as it does a large adsorbed molecule, far too high. The methods' agreement is therefore also counted without it. A value “on a cluster” is a hybrid's on the slab, corrected to the named method on a cluster that is cut from it, and so isn't independent of that hybrid's."], "members": [{"member": "at neighbouring atoms of two dimers in one row (Ge–CH₃ and Ge–H)", "r²SCAN+rVV10": 2.55, "HSE06-D3(BJ)": 2.64, "rev-vdW-DF2": 2.22, "RPBE": 2.29, "ωB97M-V on a cluster": 2.94}, {"member": "at neighbouring atoms of two dimers in one row (Ge–CH₃ and Sn–H)", "r²SCAN+rVV10": 2.23, "HSE06-D3(BJ)": 2.36, "rev-vdW-DF2": 1.94, "RPBE": 2.01, "ωB97M-V on a cluster": 2.68}], "agreement": {"margin": 0.03, "all methods but RPBE and ωB97M-V on a cluster": {"on_each_member's_sign": {"agree": 2, "disagree": 0}, "on_each_pair's_order": {"agree": 1, "disagree": 0}}, "all methods": {"on_each_member's_sign": {"agree": 2, "disagree": 0}, "on_each_pair's_order": {"agree": 1, "disagree": 0}}, "HSE06-D3(BJ) against r²SCAN+rVV10": {"on_each_member's_sign": {"agree": 2, "disagree": 0}, "on_each_pair's_order": {"agree": 1, "disagree": 0}, "mean_difference": 0.11, "mean_absolute_difference_as_percent_of_the_mean_size": 4.6, "mean_absolute_difference_in_changes_between_members_as_percent_of_their_mean_size": 12.5}, "rev-vdW-DF2 against r²SCAN+rVV10": {"on_each_member's_sign": {"agree": 2, "disagree": 0}, "on_each_pair's_order": {"agree": 1, "disagree": 0}, "mean_difference": -0.31, "mean_absolute_difference_as_percent_of_the_mean_size": 13.0, "mean_absolute_difference_in_changes_between_members_as_percent_of_their_mean_size": 12.5}, "RPBE against r²SCAN+rVV10": {"on_each_member's_sign": {"agree": 2, "disagree": 0}, "on_each_pair's_order": {"agree": 1, "disagree": 0}, "mean_difference": -0.24, "mean_absolute_difference_as_percent_of_the_mean_size": 10.0, "mean_absolute_difference_in_changes_between_members_as_percent_of_their_mean_size": 12.5}, "ωB97M-V on a cluster against r²SCAN+rVV10": {"on_each_member's_sign": {"agree": 2, "disagree": 0}, "on_each_pair's_order": {"agree": 1, "disagree": 0}, "mean_difference": 0.42, "mean_absolute_difference_as_percent_of_the_mean_size": 17.6, "mean_absolute_difference_in_changes_between_members_as_percent_of_their_mean_size": 18.8}}}, {"quantity": "the reaction energy, in eV", "methods_and_checks": ["Plane-wave PAW DFT on slabs in the DFT code, with no zero-point terms. A learned potential proposed the structures, r²SCAN+rVV10 converged them, and any other method is a single point on those. This sort of step missed our check against measurements. Against 6 measured barriers to the desorption of H₂ from Si, Ge and diamond, and of HCl and HBr from Ge, with zero-point terms added and the lowest of our mechanisms for each, r²SCAN+rVV10 was off by 0.33 eV on average (15% of their mean size), and too high in 4. On the same structures the error was 0.34 eV (15%) in HSE06-D3(BJ), 0.43 eV (19%) in rev-vdW-DF2, 0.49 eV (21%) in RPBE. Of 8 differences over 0.3 eV between those cases, r²SCAN+rVV10 had the right sign in 8, and was off by 0.63 eV (39%) on average. Most of the references rest on desorption peaks with an assumed prefactor, and are uncertain by about 15%. The largest misses, on diamond, are each for one mechanism. RPBE has no dispersion term, so can put a state that dispersion binds, as it does a large adsorbed molecule, far too high. The methods' agreement is therefore also counted without it. A value “on a cluster” is a hybrid's on the slab, corrected to the named method on a cluster that is cut from it, and so isn't independent of that hybrid's."], "members": [{"member": "at neighbouring atoms of two dimers in one row (Ge–CH₃ and Ge–H)", "r²SCAN+rVV10": 1.3, "HSE06-D3(BJ)": 1.32, "rev-vdW-DF2": 0.87, "RPBE": 0.6, "ωB97M-V on a cluster": 1.44}, {"member": "at neighbouring atoms of two dimers in one row (Ge–CH₃ and Sn–H)", "r²SCAN+rVV10": 0.87, "HSE06-D3(BJ)": 0.91, "rev-vdW-DF2": 0.47, "RPBE": 0.17, "ωB97M-V on a cluster": 1.04}], "agreement": {"margin": 0.03, "all methods but RPBE and ωB97M-V on a cluster": {"on_each_member's_sign": {"agree": 2, "disagree": 0}, "on_each_pair's_order": {"agree": 1, "disagree": 0}}, "all methods": {"on_each_member's_sign": {"agree": 2, "disagree": 0}, "on_each_pair's_order": {"agree": 1, "disagree": 0}}, "HSE06-D3(BJ) against r²SCAN+rVV10": {"on_each_member's_sign": {"agree": 2, "disagree": 0}, "on_each_pair's_order": {"agree": 1, "disagree": 0}, "mean_difference": 0.03, "mean_absolute_difference_as_percent_of_the_mean_size": 2.8, "mean_absolute_difference_in_changes_between_members_as_percent_of_their_mean_size": 4.7}, "rev-vdW-DF2 against r²SCAN+rVV10": {"on_each_member's_sign": {"agree": 2, "disagree": 0}, "on_each_pair's_order": {"agree": 1, "disagree": 0}, "mean_difference": -0.415, "mean_absolute_difference_as_percent_of_the_mean_size": 38.2, "mean_absolute_difference_in_changes_between_members_as_percent_of_their_mean_size": 7.0}, "RPBE against r²SCAN+rVV10": {"on_each_member's_sign": {"agree": 2, "disagree": 0}, "on_each_pair's_order": {"agree": 1, "disagree": 0}, "mean_difference": -0.7, "mean_absolute_difference_as_percent_of_the_mean_size": 64.5, "mean_absolute_difference_in_changes_between_members_as_percent_of_their_mean_size": 0.0}, "ωB97M-V on a cluster against r²SCAN+rVV10": {"on_each_member's_sign": {"agree": 2, "disagree": 0}, "on_each_pair's_order": {"agree": 1, "disagree": 0}, "mean_difference": 0.155, "mean_absolute_difference_as_percent_of_the_mean_size": 14.3, "mean_absolute_difference_in_changes_between_members_as_percent_of_their_mean_size": 7.0}}}]}